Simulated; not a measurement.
{"formula": "C16H12I2N4", "space_group": "P2_1/c", "property": "electric field gradients and quadrupole couplings", "method": {"name": "r²SCAN+rVV10", "program": "dft", "known_error": "In our tests on 74 crystals, 83 quadrupole couplings of various elements lay typically 10% from the measured ones, and within 25% four times in five, though small ones can be far off."}, "notes": ["The gradients are for atoms at rest. Vzz is the tensor's principal value of largest size. A coupling is the size of eQVzz/h, for the isotope's tabulated quadrupole moment Q (Stone, IAEA, INDC(NDS)-0833, 2021). A site's number counts its element's sites in the structure's order.", "Spin–orbit coupling is left out, which can move the gradients at and beside I. In our tests it moved some heavy elements' by next to nothing, and Bi's in Bi₂Se₃ by over half.", "Our tests had no ²H, and no ¹⁴N in a molecule. Where water or a CH₃, NH₃ or NH₄ group turns, a measured coupling is an average, and can be far smaller."], "caution": "Some of these results are doubtful; see the notes after them.", "structure": {"cell": {"a": 10.03, "b": 9.406, "c": 8.608, "beta": 103.38}, "sites": [["C", "4e", 0.0084, 0.1143, 0.1043], ["C", "4e", 0.0693, 0.0045, 0.8781], ["C", "4e", 0.0778, 0.1192, 0.982], ["C", "4e", 0.2615, 0.5955, 0.8163], ["C", "4e", 0.3162, 0.6184, 0.6846], ["C", "4e", 0.3814, 0.1122, 0.3782], ["C", "4e", 0.4083, 0.519, 0.6503], ["C", "4e", 0.4412, 0.0998, 0.2491], ["H", "4e", 0.0173, 0.2032, 0.1862], ["H", "4e", 0.1383, 0.2125, 0.9699], ["H", "4e", 0.1891, 0.6707, 0.8464], ["H", "4e", 0.2884, 0.7111, 0.6094], ["H", "4e", 0.4062, 0.2023, 0.4588], ["H", "4e", 0.5132, 0.178, 0.2262], ["N", "4e", 0.2935, 0.0168, 0.4125], ["N", "4e", 0.465, 0.5497, 0.5187], ["I", "4e", 0.173, 0.0113, 0.6912]], "relaxed_in": "r²SCAN+rVV10", "starting_structure": "a measured one from the Crystallography Open Database"}, "values": {"sites": {"C1": {"Vzz_1e21_V_per_m2": 2.69, "asymmetry": 0.09}, "C2": {"Vzz_1e21_V_per_m2": -2.79, "asymmetry": 0.04}, "C3": {"Vzz_1e21_V_per_m2": 2.71, "asymmetry": 0.09}, "C4": {"Vzz_1e21_V_per_m2": 2.99, "asymmetry": 0.59}, "C5": {"Vzz_1e21_V_per_m2": 3.17, "asymmetry": 0.13}, "C6": {"Vzz_1e21_V_per_m2": 3.05, "asymmetry": 0.63}, "C7": {"Vzz_1e21_V_per_m2": -2.84, "asymmetry": 0.83}, "C8": {"Vzz_1e21_V_per_m2": 3.13, "asymmetry": 0.14}, "H1": {"Vzz_1e21_V_per_m2": 2.87, "asymmetry": 0.06, "isotope": "2H", "quadrupole_coupling_size_MHz": 0.198, "highest_NQR_line_MHz": 0.151}, "H2": {"Vzz_1e21_V_per_m2": 2.83, "asymmetry": 0.06, "isotope": "2H", "quadrupole_coupling_size_MHz": 0.196, "highest_NQR_line_MHz": 0.15}, "H3": {"Vzz_1e21_V_per_m2": 2.81, "asymmetry": 0.07, "isotope": "2H", "quadrupole_coupling_size_MHz": 0.194, "highest_NQR_line_MHz": 0.149}, "H4": {"Vzz_1e21_V_per_m2": 2.87, "asymmetry": 0.04, "isotope": "2H", "quadrupole_coupling_size_MHz": 0.198, "highest_NQR_line_MHz": 0.151}, "H5": {"Vzz_1e21_V_per_m2": 2.76, "asymmetry": 0.07, "isotope": "2H", "quadrupole_coupling_size_MHz": 0.191, "highest_NQR_line_MHz": 0.146}, "H6": {"Vzz_1e21_V_per_m2": 2.89, "asymmetry": 0.04, "isotope": "2H", "quadrupole_coupling_size_MHz": 0.199, "highest_NQR_line_MHz": 0.151}, "N1": {"Vzz_1e21_V_per_m2": -9.43, "asymmetry": 0.34, "isotope": "14N", "quadrupole_coupling_size_MHz": 4.66, "highest_NQR_line_MHz": 3.9}, "N2": {"Vzz_1e21_V_per_m2": -10.9, "asymmetry": 0.38, "isotope": "14N", "quadrupole_coupling_size_MHz": 5.37, "highest_NQR_line_MHz": 4.54}, "I": {"Vzz_1e21_V_per_m2": 111, "asymmetry": 0.07, "Vzz_axis": "towards a neighbouring C", "isotope": "127I", "quadrupole_coupling_size_MHz": 1847, "highest_NQR_line_MHz": 554}}}, "ground_state": {"method": "r²SCAN+rVV10", "program": "dft", "energy_above_hull_meV_per_atom": 347, "magnetic_order": "none"}, "notes_on_the_results": {"notes": ["Among the atoms of I, Vzz lies along 2 different directions.", "By Löwdin's projections, I's p orbital along the axis of Vzz holds 1.06 electrons, and the two across it 1.93 each on average. These counts move charge from anions to cations, so they compare only between sites with like neighbours, and to about 0.03 electron. In our tests such counts followed large changes of a gradient, but not always those of about 10%.", "Where the asymmetry is near 1, Vzz's sign and axis say little.", "The remaining notes are on the crystal's structure and ground state.", "Its volume ends 9% smaller than in the measured structure from which it began. The calculation leaves out thermal and zero-point expansion.", "In our tests on crystals of molecules, so narrow a gap in r²SCAN+rVV10 was typically 25 to 40% narrower than HSE06's, which may itself be too narrow."]}, "run_times": {"this_property": ["r²SCAN+rVV10 single point with electric field gradients (68 atoms, 60 k-points): 34 s on 16 vCPUs (Intel Xeon).", "r²SCAN+rVV10 single point (68 atoms, 60 k-points): 57 s on 16 vCPUs (Intel Xeon).", "Together these used 24 vCPU-minutes."]}}